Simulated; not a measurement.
{"property": "core-level binding energies and their shifts (XPS)", "surface": "bare amorphous InGaZnO₄", "species": "N2H4 (hydrazine), adsorbed whole. 2 of its N are each bonded to 1 Zn of the surface. It donates 1 hydrogen bond.", "structure_from": "r²SCAN+rVV10 in our DFT code relaxed it, after a search with a learned potential. It's the lowest structure found in which the adsorbate stays whole, and its reactions, which may lead lower, weren't searched for. In that functional it lies at -2.17 eV from the clean slab and the free adsorbate.", "slab": "The slab was cut from a glass that the learned potential PET-MAD-S 1.6 quenched from the melt, and that r²SCAN+rVV10 relaxed to zero stress. Its lower part is held, and carries three split water molecules. That potential placed the water, and annealed the slab, and r²SCAN+rVV10 then chose among several forms. Here its cell has 51 O, 12 Zn, 12 In, 12 Ga, 10 H and 2 N in all, on 1.16 nm², which makes 0.86 of the added species per nm². This is one patch of 1.2 nm² of one glass, whose sites differ from each other and from other patches'.", "definition": "A binding energy is the energy that takes one electron out of that atom's core shell, with the other electrons relaxed and the nuclei held, as in the main line of an X-ray photoelectron spectrum (XPS). It counts from the clean face's vacuum level, with the substrate's own lines held where they are on the clean face, as spectra are aligned in practice. A measured spectrum counts from the sample's Fermi level, and so lies several eV lower, so it's the distances between the lines here, the substrate's included, that compare with one. A shift is this line less the other, so that a positive one is a higher binding energy. Its initial-state part is the change in the depth of the shell's Kohn–Sham level without a hole, and its final-state part is the rest, which is negative where the hole is better screened. Satellites, multiplets and vibrations are left out.", "method": "Plane-wave PAW DFT in VASP 6.6.1, in r²SCAN, HSE06 and PBEsol, all on that one structure, with a cutoff of 450 eV, real-space projectors, Gaussian smearing of 0.05 eV, the Γ point, and the Coulomb kernel cut off across the vacuum. The PAW files are O, Zn, In_d, Ga_d, H and N_GW. Each energy is the difference of two self-consistent total energies, with and without the hole (ΔSCF). The hole is spherical and has no spin, and the rest of the core is frozen. The runs have no spin. The electron leaves the slab. Our own classical correction turns the thin slab, with a hole in every cell, into a thick solid with one hole. It treats the hole as a charge in a layered dielectric (after Komsa and Pasquarello, Phys. Rev. Lett. 110, 095505, 2013), whose permittivity is the slab's own answer to a field in r²SCAN. With a hole the bands' fillings are held, with few or no empty bands, so VASP's warnings of too few bands and of their order are expected. The energy is minimised until a step gains under 3 meV, or for at most 16 steps (twice, if those still gain over 30), in PBEsol from the ground state's orbitals, and then in each other functional from the last one's. That aims at the state which grows out of the ground state, though where the hole pulls an empty level down, electrons can drift into it. Charges are Bader's, from critic2, and count the hole's own. They're only a rough guide to a shift, since a hole makes its atom's basin swell, and the border between two atoms of one element moves easily. So a species' gain of Bader electrons overstates what the hole draws from the slab, most of all where its atom is bonded to the surface. A bond here is a distance within about 0.4 Å of the sum of two covalent radii.", "scale": "The calculation gives only differences, so each functional is made to match one measured line of each element, which no shift depends on: N 1s at 405.52 eV in NH3 gas (as given by Jana and Herbert, 2023); Zn 2p3/2 at 1021.8 eV from the Fermi level in zinc (as given by the X-Ray Data Booklet), with HSE06 made to match r²SCAN on ZnMe2 gas instead; Ga 2p3/2 at 1116.4 eV from the Fermi level in gallium (as given by the X-Ray Data Booklet), with HSE06 made to match r²SCAN on GaMe3 gas instead; In 3d5/2 at 443.9 eV from the Fermi level in indium (as given by the X-Ray Data Booklet), with HSE06 made to match r²SCAN on InMe3 gas instead; O 1s at 539.9 eV in H2O gas (as given by Ozaki et al., 2016). ", "known_errors": "Our lab check was on OH, water and small molecules on oxides, half of them on TiO₂. r²SCAN missed 14 measured shifts between two lines of one element in one sample by 0.30 eV on average, or 11% of their mean size (HSE06 by 0.31 eV and PBEsol by 0.29 eV), and by 1.1 at most, and had the right sign in 14 of the 14 of 0.2 eV or more. It missed 4 distances between lines of unlike elements by 0.34 eV on average, or 0.16% (HSE06 by 0.26 eV and PBEsol by 0.53 eV), and by 0.5 at most. That met our own marks. It had no case like this one, with such a species on this sort of substrate, so these values' errors may be larger. The scale of Zn, Ga and In is set in a metallic crystal, and carries over to other materials less well. On such scales r²SCAN's binding energies of gases were off from measurements by -0.1 to +0.1 eV for Sn, -1.2 to -0.3 eV for Ti, -1.1 to -0.3 eV for Cr, +0.3 to +0.4 eV for Fe and +0.2 to +0.9 eV for Co (at most 0.3%), and no other element was tested. A distance between such a line and another element's has that error too, and shifts between like compounds should be surer. On the molecules by which we chose the PAW files, r²SCAN's shifts differed on average from those of all-electron PySCF, whose whole core relaxes, by 0.04 eV for N (1%; 8 molecules; 0.02 eV in the final-state part alone), 0.14 eV for Zn (6%; 3 molecules; 0.29 eV in the final-state part alone), 0.04 eV for Ga (2%; 4 molecules; 0.29 eV in the final-state part alone), 0.04 eV for In (2%; 3 molecules; 0.08 eV in the final-state part alone) and 0.03 eV for O (2%; 8 molecules; 0.05 eV in the final-state part alone). In tests on a few insulators and semiconductors, a line moved by 0.03 eV on average and 0.16 at most with the holes twice as far apart, at the same coverage (21 holes, in PBEsol); by 0.03 eV on average and 0.10 at most with a thicker slab (9 holes, in PBEsol); by 0.01 eV on average and 0.08 at most with a finer k-mesh (15 holes, in PBEsol); by 0.03 eV on average and 0.13 at most with a cutoff of 600 eV and exact projectors (9 holes, in r²SCAN). Between our thin slabs of one compound, the distance of the substrate's own lines from each other varies by up to about 0.4 eV (0.7 in SrTiO₃). No shift of a surface species from a free molecule was checked against measurements, and such a one also has the error of the face's vacuum level. The lines are for this coverage, and include the field of the species in the other cells. In three PBEsol tests outside metals, a quarter of the coverage moved a line by 0.14 to 0.37 eV, or 14 to 27% of the species' change to the vacuum level. A line also depends on its structure: bonds 0.02 Å shorter moved one molecule's Hf 4f by 0.22 eV.", "substrate": {"about": "Its own lines are of a hole on one atom near the clean slab's middle, which is only 5 Å under its outermost atoms, moved by their initial-state shifts to the mean of that element's atoms there.", "binding_energy_eV": {"In 3d5/2": {"r²SCAN": 450.38, "HSE06": 450.5, "PBEsol": 450.19}, "Ga 2p3/2": {"r²SCAN": 1123.01, "HSE06": 1123.15, "PBEsol": 1122.76}, "Zn 2p3/2": {"r²SCAN": 1027.16, "HSE06": 1027.3, "PBEsol": 1027.0}, "O 1s": {"r²SCAN": 536.04, "HSE06": 536.05, "PBEsol": 536.09}}, "standard_deviation_of_those_atoms'_levels_in_r²SCAN_eV": {"In": 0.25, "Ga": 0.2, "Zn": 0.23, "O": 0.27}, "electronic_permittivity_in_the_slab's_middle_in_r²SCAN": 4.2, "change_of_the_vacuum_level_from_the_clean_face's_in_r²SCAN_eV": -1.36}, "lines": [{"line": "N 1s", "atom": "N1", "which_is": "N in N2H4, bonded to 2 H and N, and to Zn of the surface", "atoms_like_it_with_itself": 2, "bond_lengths_ang": {"H": [1.02, 1.05], "N": [1.45], "surface Zn": [2.09]}, "hydrogen_bonds": ["donated to O, 1.81 Å from the H"], "height_over_the_clean_face's_outermost_heavy_atom_ang": 0.2, "binding_energy_eV": {"r²SCAN": 407.56, "HSE06": 407.69, "PBEsol": 407.49}, "shifts": [{"from": "free N2H4's N bonded to 2 H and N", "eV": {"r²SCAN": 1.61, "HSE06": 1.7, "PBEsol": 1.49}, "initial-state_part_in_r²SCAN_eV": 3.58, "final-state_part_in_r²SCAN_eV": -1.97}], "in_r²SCAN": {"bader_charge_without_and_with_the_hole_e": [-0.87, -0.95], "species'_gain_of_bader_electrons_with_the_hole": 0.27, "range_of_the_like_atoms'_initial-state_shifts_from_this_one_eV": [0.0, 0.2], "correction_for_the_hole's_images_already_included_eV": 2.81}}, {"line": "Zn 2p3/2", "atom": "Zn2", "which_is": "surface Zn bonded to 3 O, and to N of the species", "atoms_like_it_with_itself": 2, "bond_lengths_ang": {"O": [1.89, 1.96, 2.02], "species N": [2.09]}, "height_over_the_clean_face's_outermost_heavy_atom_ang": -1.6, "binding_energy_eV": {"r²SCAN": 1027.57, "HSE06": 1027.71, "PBEsol": 1027.44}, "shifts": [{"from": "the substrate's own line", "eV": {"r²SCAN": 0.41, "HSE06": 0.41, "PBEsol": 0.44}, "initial-state_part_in_r²SCAN_eV": 0.29, "final-state_part_in_r²SCAN_eV": 0.12}], "in_r²SCAN": {"bader_charge_without_and_with_the_hole_e": [1.27, 1.87], "range_of_the_like_atoms'_initial-state_shifts_from_this_one_eV": [0.0, 0.19], "correction_for_the_hole's_images_already_included_eV": 2.54}}], "agreement_of_the_functionals": {"shifts_whose_sign_they_agree_on": 2, "shifts_whose_sign_they_disagree_on": 0, "their_mean_span": "0.13 eV, or 12% of the shifts' mean size"}, "clean_face's_top_atoms'_binding_energies_in_r²SCAN_eV": ["Zn bonded to 3 O, 3.0 Å deep: 1027.48", "Zn bonded to 3 O, 1.9 Å deep: 1028.13"], "structure": {"about": "In Å, with z along the outward normal. The atoms with lines are numbered, and the rest of the species and the slab's nearest atoms follow.", "cell_ang": [[10.829, 0.0, 0.0], [0.318, 10.751, 0.0], [0.0, 0.0, 23.0]], "atoms": ["N1 0.00 0.00 0.00", "Zn2 -0.21 0.87 -1.89", "N 1.35 -0.48 0.21", "H 1.96 0.33 0.28", "H 1.41 -0.99 1.09", "H -0.30 0.58 0.78", "H -0.65 -0.82 -0.05", "O -1.95 -1.97 -0.56", "O 0.11 2.71 -2.19", "O -2.08 0.64 -2.40", "O 1.10 -0.40 -2.76", "Zn 2.01 -1.74 -1.51", "Ga -2.50 -1.10 -2.11", "Ga -0.94 -3.20 -1.51", "O 0.88 -3.17 -1.06", "Zn 3.13 0.38 -2.63", "Ga 0.63 -0.75 -4.52", "In 1.38 2.76 -3.94", "O 3.79 -1.24 -1.86", "O 0.72 1.04 -5.07", "O -1.25 -2.23 -3.04", "Ga -0.99 4.14 -2.56", "O 2.90 2.22 -2.52", "In -2.85 1.93 -3.92"]}, "run_times": ["the ground state of a slab in VASP, in PBEsol and then r²SCAN and then HSE06, with its answer to a field (99 atoms): 1,217 s on 16 vCPUs (Intel Xeon).", "a core hole of a slab in VASP, in PBEsol and then r²SCAN and then HSE06, 2 runs (99 atoms): 1,104 to 1,317 s each on 16 vCPUs (AMD EPYC)."]}